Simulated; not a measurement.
{"formula": "Rb2MnPdBr6", "space_group": "Fm-3m", "property": "relaxed structure and formation energy", "method": {"name": "r²SCAN+U+rVV10 (U = 1.7 eV on Mn)", "program": "dft", "known_error": "On oxides and halides with a U in our tests, it missed measured formation enthalpies by 0.03 eV per atom and volumes by 2% on average. Its competing phases and elements may have used any of our builds. Put on one zero, their energies agreed within 0.13 meV per atom in nine of ten, but about one magnetic run in fifty ended in another state."}, "notes": ["A learned potential took the relaxation's first steps, and DFT finished it. No distortion of lower symmetry was looked for, except any that an order of spins or orbitals brings, so the crystal may be unstable against one.", "The hull is built from a list of measured and predicted phases of these elements, in the same method. Most of those were relaxed by a learned potential and then loosely by DFT, which in a few left the potential's cell as it was.", "The energies of the metals with a U, and of O₂, F₂ and Cl₂, each have a shift that is fitted to measured formation enthalpies.", "Our list of phases has no other structure of this formula, so none was compared.", "r²SCAN+U+rVV10 can choose the wrong magnetic order, or give one to a crystal that really has none."], "caution": "Some of these results are doubtful; see the notes after them.", "structure": {"cell": {"a": 10.535}, "sites": [["Rb", "8c", 0.25, 0.25, 0.25], ["Mn", "4a", 0, 0, 0], ["Pd", "4b", 0.5, 0.5, 0.5], ["Br", "24e", 0.2492, 0, 0]], "relaxed_in": "r²SCAN+U+rVV10 (U = 1.7 eV on Mn)", "before_relaxation": {"source": "a calculated one from the Alexandria database", "space_group": "Fm-3m", "cell": {"a": 10.627}, "sites": [["Rb", "8c", 0.25, 0.25, 0.25], ["Mn", "4a", 0, 0, 0], ["Pd", "4b", 0.5, 0.5, 0.5], ["Br", "24e", 0.2463, 0, 0]]}}, "values": {"formation_energy_eV_per_atom": -1.282, "energy_above_hull_meV_per_atom": 46, "band_gap_eV": 0.22, "gap_is_direct": false, "least_direct_gap_eV": 0.75, "density_g_per_cm3": 4.61, "volume_Å3_per_atom": 29.23, "magnetic_order": "ferrimagnetic", "kind_of_order_is_decided_in_this_method": true, "net_moment_μB_per_formula_unit": 3.0, "dimensions_of_bonding": 3, "is_polar": false, "nearest_neighbours_Å": {"Mn–Br": 2.63, "Pd–Br": 2.64, "Rb–Br": 3.72}, "neighbours": {"Rb": "12 Br at 3.72 Å [RbBr₁₂ cuboctahedron]", "Mn": "6 Br at 2.63 Å [MnBr₆ octahedron]", "Pd": "6 Br at 2.64 Å [PdBr₆ octahedron]", "Br": "1 Mn at 2.63 Å, 1 Pd at 2.64 Å (Mn–Br–Pd 180°) and 4 Rb at 3.72 Å"}, "lowest_mixture_of_other_formulas": [{"formula": "RbPdBr3", "space_group": "Pm-3m", "share_of_atoms": 0.5, "formation_energy_eV_per_atom": -1.071, "structure_is_from": "the Materials Project"}, {"formula": "RbMnBr3", "space_group": "Pnma", "share_of_atoms": 0.5, "formation_energy_eV_per_atom": -1.585, "structure_is_by_analogy": true}], "energy_above_that_mixture_meV_per_atom": 46}, "notes_on_the_results": {"notes": ["Through its 6 Br, Mn shares corners with 6 Pd. Through its 6 Br, Pd shares corners with 6 Mn. That count leaves out Rb.", "The formation energy is relative to bcc Rb, Mn's fitted energy, fcc Pd (ferromagnetic in r²SCAN+rVV10, unlike the real metal; the moments lower that metal by about 10 meV per Pd atom) and solid Br₂.", "Occupations of the d shells' natural orbitals, out of 1 for each spin, with U = 1.7 eV on Mn: Mn, majority 1.00 × 3, 0.96 × 2 and minority 0.14 × 2, 0.03 × 3.", "The electrons with a U may settle in several states, and this is the lowest that a search found in this cell.", "The band gap runs from the top of the valence bands at L in the minority spin to the bottom of the conduction bands at X in the other. The least direct gap within one spin lies at X.", "The crystal has moments on Pd, which has no U, and in our tests on such compounds so narrow a gap in r²SCAN+U+rVV10 was typically a seventh of HSE06's."]}, "run_times": {"relaxation_and_ground_state": ["The learned potential PET-OMat, first guess at the structure, which DFT may not use (10 atoms): 9 s on 4 vCPUs (AMD EPYC).", "r²SCAN+U+rVV10 single point, 9 runs (spin-polarised): from 8 s (10 atoms, 16 k-points, light settings) to 64 s (20 atoms, 32 k-points, light settings) on 4 vCPUs (Intel Xeon), summing to 4.4 min.", "r²SCAN+U+rVV10 single point, 5 runs (spin-polarised): from 11 s (20 atoms, 32 k-points, light settings) to 15 s (20 atoms, 64 k-points) on 16 vCPUs (Intel Xeon), summing to 62 s.", "r²SCAN+U+rVV10 search for the lowest filling of the orbitals, 2 runs (10 atoms, 2×2×2 k-mesh, spin-polarised, light settings): 28 to 29 s each on 4 vCPUs (Intel Xeon).", "r²SCAN+U+rVV10 single point, 2 runs (10 atoms, spin-polarised): 50 s (4×4×4 k-mesh, light settings) and 56 s (3×3×3 k-mesh) on 4 vCPUs (Intel Xeon).", "r²SCAN+U+rVV10 single point, 2 runs (40 atoms, 16 k-points, spin-polarised, light settings): 60 to 62 s each on 16 vCPUs (Intel Xeon).", "r²SCAN+U+rVV10 relaxation, 2 runs (spin-polarised, 4 steps): 9 s (10 atoms, 4×4×4 k-mesh) and 12 s (20 atoms, 36 k-points) on 16 vCPUs (Intel Xeon).", "r²SCAN+U+rVV10 single point with band energies, 2 runs (10 atoms, 5×5×5 k-mesh, spin-polarised): 7 s (bands at 20 k-points) and 8 s (bands at 35 k-points) on 16 vCPUs (Intel Xeon).", "Together these used 88 vCPU-minutes."]}}